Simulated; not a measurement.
{"formula": "LaY2Mg", "space_group": "P4mm", "property": "Bader charges", "method": {"name": "r²SCAN, with Bader's analysis of the density", "program": "our DFT code", "known_error": "In our tests on over 100 crystals, our DFT code's and VASP's mean charges of an element differed by 0.01 e in the median, and by about 0.3 e at most, in perchlorates, where our DFT code's match a calculation with all the electrons."}, "notes": ["Sites are numbered by element in the order of the structure's list, and are given only where an element's atoms differ by 0.05 e or more.", "A Bader charge is not an oxidation state: in a salt it's usually smaller, and in an alloy it also counts how the atoms share the space.", "Our own script averages the atoms' charges, and gives any maximum of the density on a bond between two like atoms of a non-metal or metalloid to those atoms.", "Electrons between the atoms, as in an electride, count as an atom's unless the density has a maximum there.", "The remaining notes are on the crystal's structure and ground state.", "r²SCAN can give a metal moments that are too large, or that the real one lacks, and can choose the wrong order."], "values": {"mean_charges_e": {"La": 0.24, "Y": 0.34, "Mg": -0.77}, "charges_of_unlike_sites_e": {"Y1": 0.48, "Y2": 0.2}, "mean_basin_volumes_Å3": {"La": 35.9, "Y": 30.6, "Mg": 30.8}, "electrons_outside_the_atoms_per_formula_unit": null}, "structure": {"cell": {"a": 3.754, "c": 9.184}, "sites": [["La", "1a", 0, 0, 0], ["Y", "1a", 0, 0, 0.4568], ["Y", "1b", 0.5, 0.5, 0.7193], ["Mg", "1b", 0.5, 0.5, 0.243]], "relaxed_in": "r²SCAN", "starting_structure": "a calculated one from the Alexandria database"}, "ground_state": {"method": "r²SCAN", "program": "our DFT code", "energy_above_hull_meV_per_atom": 33, "magnetic_order": "antiferromagnetic"}, "notes_on_the_results": {"notes": ["The density has maxima away from the nuclei, whose electrons belong to no atom.", "Some maxima of the density away from the nuclei are so faint that a small change of the density could remove them, so we give no value for the electrons outside the atoms. Summed over a formula unit's atoms, the charges equal the number of those electrons, so the mean charges share that doubt."]}, "run_times": {"this_property": ["Our DFT code, r²SCAN single point with Bader charges (8 atoms, 980 k-points, spin-polarised): 75 s on 16 vCPUs (AMD EPYC)."]}}